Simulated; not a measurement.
{"formula": "Ru2HfSi", "space_group": "Cmcm", "property": "orbital make-up of the electronic states", "method": {"name": "r²SCAN, with Löwdin's projections of the states", "program": "our DFT code", "known_error": "In our tests on 61 crystals, our DFT code and VASP agreed within 0.05 eV on a centre and 1 point on a share nine times in ten, but another choice of orbitals often changes a share by 10 to 60% of itself, and typically moves a centre by 0.1 eV, or by 0.3 for an early metal's d and 0.7 for a metal's p."}, "notes": ["Our DFT code projects the states on free atoms' orbitals, made orthogonal by Löwdin's method, and our own script averages over energy, so counts and shares are approximate.", "A shell's centre is the mean energy of the middle 80% of its filled states, over all its element's atoms, and its marks are the means around their 10% and 90% points. Its count includes its share of the bonds, so a formally empty shell has one too.", "Energies are from the Fermi level, and states are counted down to −12 eV, or −17 for Hf 5d and Si 3p. A shell may have gaps between its marks, so its centre is a mean and needn't be a level. Weight in a distant band can pull a mark far out, and the centre too.", "Densities of states are of both spins, and are converged to about 5%, except beside narrow peaks and in dips. Those at the Fermi level are averaged over about 0.1 eV, so beside a steep edge they take in its tail.", "The rest of the states lies in shells that aren't named, such as most elements' outer s, or in no orbital, as between the atoms. Most metals' empty p shells aren't projected on, so their neighbours' counts and shares take in part of that weight.", "These states are calculated without spin–orbit coupling, which would split Hf 5d."], "values": {"filled_shells": {"Ru 4d": {"electrons_per_atom": 7.4, "centre_eV": -2.76, "lower_mark_eV": -5.1, "upper_mark_eV": -0.8}, "Hf 5d": {"electrons_per_atom": 2.9, "centre_eV": -2.86, "lower_mark_eV": -5.9, "upper_mark_eV": -0.8}, "Si 3p": {"electrons_per_atom": 2.7, "centre_eV": -4.36, "lower_mark_eV": -6.3, "upper_mark_eV": -1.4}}, "states_at_the_fermi_level_per_eV_per_atom": 0.57, "mean_states_per_eV_per_atom_in_ranges_from_the_fermi_level": {"−1.5 to 0 eV": 0.76, "−0.3 to 0 eV": 0.61, "0 to 0.3 eV": 0.48, "0 to 1.5 eV": 0.49}, "shares_at_the_fermi_level_percent": {"Ru 4d": 67, "Hf 5d": 16, "Si 3p": 8, "the rest": 9}, "states_at_the_fermi_level_per_eV_per_atom_of_its_element": {"Ru 4d": 0.76, "Hf 5d": 0.37, "Si 3p": 0.19}}, "structure": {"cell": {"a": 3.13, "b": 10.379, "c": 7.336}, "sites": [["Ru", "8f", 0, 0.138, 0.0395], ["Hf", "4c", 0, 0.4614, 0.25], ["Si", "4c", 0, 0.7376, 0.25]], "relaxed_in": "r²SCAN", "starting_structure": "a calculated one from the Alexandria database"}, "ground_state": {"method": "r²SCAN", "program": "our DFT code", "energy_above_hull_meV_per_atom": 83, "magnetic_order": "none"}, "notes_on_the_results": {"notes": ["Within 1.5 eV of the Fermi level the density of states, per eV and atom and averaged over about 0.1 eV, is highest (1.18) at −1.15 eV. Within 1.5 eV of the Fermi level it is lowest (0.40) at +0.40 eV.", "The remaining notes are on the crystal's structure and ground state.", "The crystal lies 83 meV per atom above another structure of this formula, one from the Materials Project in space group Fm-3m."]}, "run_times": {"this_property": ["Our DFT code, r²SCAN single point with density of states (8 atoms, 720 k-points, 4,356-point k-mesh for the density of states): 52 s on 16 vCPUs (Intel Xeon)."]}}